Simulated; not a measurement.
{"formula": "AlNbO4", "space_group": "C2/m", "property": "band gap's change with temperature", "method": {"name": "the non-adiabatic theory of Allen, Heine and Cardona, with r²SCAN's electrons and harmonic phonons from displaced atoms in a supercell, and a learned potential's thermal expansion", "program": "VASP 6.6.1, with our DFT code for the Born charges, the electronic permittivity and the expansion's effect on the gap; UPET 0.3.1 for the learned potentials; phonopy 4.13.0 to test the phonons; and our own scripts for the force constants, the longest polar waves, Fröhlich's estimate and the expansion", "known_error": "In our tests on tetrahedral group IV, III–V and II–VI semiconductors, 12 slopes near 300 K were typically 12% off measurement, mostly too gentle, and 15 zero-point shifts 40% off (most against the values in Miglio et al., arXiv:2011.12765), mostly too large in size, but other crystals may err far more: in LiH the method missed nearly all of the gap's measured fall from 0 to 300 K."}, "notes": ["Each shift, and each change of the cell, is from the static crystal, whose atoms are at rest. A band edge's shift is positive upward in energy. The edges' wave vectors are the ground state's, and a real or warm crystal may order its valleys otherwise. Excitons, spin–orbit coupling and the phonons' anharmonicity are left out.", "The thermal expansion is by the quasi-harmonic approximation to first order, in the learned potential PET-OMAD, on a structure that the potential relaxed and DFT didn't. Its strains are put on the cell that is given, and DFT gives their effect on the gap.", "Such potentials' expansions are typically 10 to 20% off measurement, and sometimes far more, and they often err on which axis expands more.", "The phonons were calculated in one supercell, of 96 atoms and with one wave vector for its electrons, and interpolated to a mesh of 20×20×12, with a correction for longer polar waves.", "A broadening of the levels by 20 meV leaves the polar phonons' part of the slope unsure by about 20%, and usually too steep.", "Fröhlich's binding, αħω, is what the field of the polar phonons alone would give a carrier at its band edge, and is only for comparison. Its mass is the square of the mean of √m over directions and over the edge's bands, a polar phonon's energy from the edge.", "A band edge's k is in the reciprocal vectors of the cell that is given.", "The gap at 300 K is the ground state's gap plus the shift, so it has that gap's error.", "The remaining notes are on the crystal's structure and ground state.", "In a wide-gap oxide of Ti, V, Nb, Ta, Mo or W, the gap in r²SCAN is typically 0 to 15% below the measured edge of absorption, by our tests."], "structure": {"cell": {"a": 12.135, "b": 3.766, "c": 6.482, "beta": 107.76}, "sites": [["Al", "4i", 0.2021, 0, 0.3235], ["Nb", "4i", 0.1047, 0, 0.7369], ["O", "4i", 0.0572, 0, 0.3624], ["O", "4i", 0.1409, 0, 0.0265], ["O", "4i", 0.2631, 0, 0.6417], ["O", "4i", 0.3576, 0, 0.2965]], "relaxed_in": "r²SCAN", "starting_structure": "a calculated one from the Materials Project"}, "values": {"slope_at_300_K_meV_per_K": -0.53, "zero_point_shift_meV": -664, "shift_at_300_K_meV": -741, "change_from_0_to_300_K_meV": -77, "band_gap_at_300_K_in_r²SCAN_eV": 3.3, "by_vibrations_at_a_fixed_lattice": {"slope_at_300_K_meV_per_K": -0.51, "zero_point_shift_meV": -654, "shift_at_300_K_meV": -727}, "by_thermal_expansion": {"slope_at_300_K_meV_per_K": -0.02, "zero_point_shift_meV": -10, "shift_at_300_K_meV": -13}, "valence_edge_at_a_fixed_lattice": {"at": "a point near k = (0.99, 0.42, −0.49)", "slope_at_300_K_meV_per_K": 0.34, "zero_point_shift_meV": 369, "shift_at_300_K_meV": 418}, "conduction_edge_at_a_fixed_lattice": {"at": "the zone-boundary point k = (0, 0, 0.5)", "slope_at_300_K_meV_per_K": -0.17, "zero_point_shift_meV": -285, "shift_at_300_K_meV": -309}, "frohlich_coupling": {"hole": 4.3, "electron": 3.1}, "frohlich_binding_meV": {"hole": 403, "electron": 284}, "frohlich_mass_m_e": {"hole": 4.2, "electron": 2.1}, "mean_electronic_permittivity": 3.9, "mean_static_permittivity": 12.2, "mean_polar_phonon_meV": 93, "mean_phonon_meV": 54, "rms_displacement_along_one_axis_pm": {"O": {"0 K": 5.4, "300 K": 7.5}, "Al": {"0 K": 4.3, "300 K": 6.1}, "Nb": {"0 K": 3.0, "300 K": 5.2}}, "volume_change_in_a_learned_potential_percent": {"0 K": 0.71, "300 K": 0.86}, "axes_change_at_300_K_in_a_learned_potential_percent": {"a": 0.41, "b": 0.27, "c": 0.25}}, "measured": ["Measured: static permittivity 12 (ceramic, microwave frequency).", "Measured: static permittivity 12 (ceramic, at microwave frequency)."], "ground_state": {"method": "r²SCAN", "program": "our DFT code", "energy_above_hull_meV_per_atom": 0, "band_gap_eV": 4.04, "magnetic_order": "none"}, "notes_on_the_results": {"notes": ["A second learned potential, PET-MAD, gives its own expansion, likewise of a structure that it relaxed, which moves the gap by −8 meV at 0 K and −9 meV at 300 K, with a slope of −0.009 meV/K.", "Halving that mesh moves the shifts at 0 and 300 K by 6 and 6 meV, and the slope by 0.01 meV/K.", "In VASP's runs for the vibrations, the gap between the wave vectors of the ground state's edges is 4.03 eV before any shift."]}, "run_times": {"this_property": ["Our DFT code, r²SCAN single point, 8 runs (12 atoms): from 9 s (72 k-points) to 27 s (288 k-points) on 4 vCPUs, summing to 3.0 min.", "Our DFT code, r²SCAN DFPT permittivity and Born charges with their ground state (12 atoms, 72 k-points, 288-point k-mesh for the field's response in a reduced basis): 2.9 min on 4 vCPUs (Intel Xeon 6975P-C).", "The learned potential PET-OMAD, relaxation, and quasi-harmonic phonons in supercells (12-atom unit cell): 2.0 min on 4 vCPUs (Intel Xeon).", "Our DFT code, r²SCAN single point with band energies, 10 runs (12 atoms, 72 k-points): from 6 s (bands at 1 k-point) to 21 s (bands at 77 k-points) on 4 vCPUs, summing to 2.1 min.", "The learned potential PET-MAD, relaxation, and quasi-harmonic phonons in supercells (12-atom unit cell): 3.3 min on 4 vCPUs (Intel Xeon)."]}}